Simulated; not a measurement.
{"film": "amorphous In–Ga–Zn oxide (In:Ga:Zn = 1:1:2)", "defect": "one added H", "method": "Plane-wave PAW DFT in VASP 6.6.1, with the potentials In_d, Ga_d_GW, Zn, O and H, at 450 eV, in a periodic amorphous cell of about 72 metal atoms, made self-consistent at the one k-point (¼, ¼, ¼). Each run begins with a rough one in PBEsol, which in a charged cell gives a BRMIX warning, as it starts from neutral atoms. Every run is a single point at a structure that r²SCAN relaxed in our DFT code, in a cell that a learned potential had quenched. A defect's structure is a minimum from a search about one site. It needn't be the lowest there, nor its charge the stable one. The cell has one defect for about 100 O, and a uniform background cancels any charge. Its O are matched to the perfect film's by the least movement, which also names any vacant site, and a distance from the defect is from the nearest of that site and its H. r²SCAN and LAK are meta-GGAs, and HSE06 is a screened hybrid. A shift is a core electron's binding energy, as XPS sees it, less its element's mean in the perfect cell. An initial-state shift has no hole, and is that of the depth of r²SCAN's 1s level, for the metals too. A shift with the hole comes from the cost in total energy of taking an electron from one atom's O 1s, In 3d, Ga 2p or Zn 2p shell and out of the cell, while the valence electrons relax, without spin, and the atoms and the other core electrons are held. That cost less the 1s level's depth is set against its mean over eight O, or two atoms of that metal, drawn at random from the perfect cell, and the difference is added to the initial-state shift. A defect's cell is aligned with the perfect one on the levels of the half of the atoms that lie furthest from the defect. The atoms described are any hydroxyl's O, the nearest metal to any H on metal and, where electrons are trapped, the nearby metal or pair of metals whose spheres gain most s electrons in r²SCAN. Beside an H, those must also match the metals that hold the electrons in our DFT code. If that leaves no O or no metal, the most changed one is added, which is that within 4 Å whose 1s level the defect moves most, up or down. In, Ga and Zn count as bonded to O within 2.65, 2.35 and 2.5 Å, and to H within 2.45, 2.2 and 2.25, and H to O within 1.3.", "film's_making": "The film is modelled by 8 cubic, periodic and stoichiometric cells of 162 atoms, with no surface and no hydrogen of their own. A learned potential cooled each from a melt, at 30 K/ps from 1,900 to 700 K, at no pressure. Most compositions were cooled more slowly, but those like this one then tend to crystallise. r²SCAN relaxed the cells to zero pressure, though a cube keeps a shear stress of about 1 GPa, and aged them: it put a vacancy (neutral, and +2) or a proton at each O, or a hydride beside each metal atom, relaxed, undid that and relaxed again, and kept any form that was over 0.04 eV lower with no O–O or metal–metal bond. A wider search can still find lower ones. A sputtered or ALD film isn't made so, and its structure may differ.", "known_errors": "An initial-state shift can have the wrong sign beside a defect: in our first 450 or so defects, r²SCAN's hole added 0.4 to 1.0 eV at a hydroxyl, and took 0.3 to 1.0 eV from a metal with trapped electrons, 0.2 ± 0.1 from a hydride's metal and 0.1 ± 0.2 from an O beside a vacancy. Beside a charged defect that was alone, with no free carriers, the shifts would be roughly 0.2 eV higher for each positive charge and lower for each negative one, which can be 100% of them, and that isn't added. The few drawn atoms leave the zero of the shifts with a hole unsure by about 0.04 eV, or 8% of a shift of 0.5 eV. In five defects' cells, a cutoff of 600 eV or four k-points moved r²SCAN's shifts by at most 0.01 eV, or 2% of their mean size. Between gases, such shifts were within about 5% of those of PySCF with all electrons, though each metal had only two or three gases. No larger cell was tried, and no second code has repeated a film.", "lab_check": "Against hydroxyls' measured O 1s shifts in eight crystalline hydroxides and oxyhydroxides, r²SCAN's were 14% (0.16 eV) off on average, mostly too small, which passes our bar of 25%. LAK's and HSE06's were 12% off. In amorphous InGaZnO₄, ZnGa₂O₄ and ZnAl₂O₄, seven separations of O 1s from a metal's line, less the same in that metal's own oxide, were 92% (0.23 eV) off in r²SCAN, which misses that bar, though the sources themselves scatter by 0.1 to 0.3 eV. The shifts of metal–metal bonds in GaSe and InSe had the right sign and were 33% too small, but are too few for a test. No shift at a vacancy or a hydride was checked.", "series": "XPS shifts: added H atoms in amorphous In–Ga–Zn oxide (In:Ga:Zn = 1:1:2)", "cell": {"name": "cell 4, site 85", "atoms_with_no_defect": "In18 Ga18 Zn36 O90", "side_Å": 12.73, "film's_density_g/cm³": 5.67}, "charge": "+1", "hydrogen_is": "a hydroxyl", "atoms_within_4_Å_of_the_defect_or_described_below,_by_their_numbers_in_this_cell,_xyz_in_Å": "H 162: 0.00 0.00 0.00; O 97: 0.12 0.96 0.07; Zn 54: 1.94 1.09 0.91; O 85: 1.17 -2.36 -0.02; Zn 51: -0.96 1.90 1.57; O 145: -1.85 0.66 -2.11; Zn 48: -2.79 -0.36 -0.87; In 2: -0.51 2.30 -1.77; O 109: -0.76 0.41 2.90; In 6: -0.60 -0.57 -3.33; O 102: 2.80 1.86 -0.72; O 76: 0.78 1.09 -3.17; O 101: -1.63 3.11 -0.04; Zn 63: 2.54 0.69 -2.37; O 110: 3.27 -0.34 1.35; Zn 67: 3.09 -1.94 0.06; Zn 68: -1.27 -1.46 3.16; O 155: 0.38 -2.37 2.84; O 116: 1.84 1.81 2.68; Ga 20: 0.63 -3.42 1.38; Zn 39: 0.89 -3.24 -1.72; O 118: -3.74 1.07 0.25; O 141: -3.40 -2.00 -0.45; O 74: 0.94 -2.00 -3.31; Ga 22: 0.84 0.77 3.82", "atoms": [{"line": "O 1s of atom 97", "is": "a hydroxyl's O", "neighbours_(and_how_many_O_each_metal_has)": "Zn at 2.01 Å (4 O), Zn at 2.08 Å (5 O), In at 2.36 Å (6 O); H at 0.970 Å", "from_the_defect_Å": 0.97, "in_the_perfect_film": "Zn at 1.91 Å (4 O), Zn at 1.92 Å (5 O), In at 2.14 Å (6 O)", "moved_from_there_Å": 0.18, "initial-state_shift_in_r²SCAN_eV": 1.33, "of_which_the_change_from_the_perfect_film_eV": 1.8, "shift_with_the_hole_eV": {"r²SCAN": 1.95, "LAK": 2.09, "HSE06": 2.02}}, {"line": "In 3d of atom 2", "is": "the most changed metal within 4 Å", "neighbours": "O at 2.05, 2.14, 2.19, 2.22, 2.25 and 2.36 Å; nearest metal Zn at 3.01 Å", "from_the_defect_Å": 2.95, "in_the_perfect_film": "O at 2.07, 2.14, 2.17, 2.24, 2.25 and 2.33 Å; nearest metal Zn at 3.05 Å", "moved_from_there_Å": 0.11, "initial-state_shift_in_r²SCAN_eV": 0.22, "of_which_the_change_from_the_perfect_film_eV": 0.47, "shift_with_the_hole_eV": {"r²SCAN": 0.23, "LAK": 0.24, "HSE06": 0.26}}], "other_atoms_within_4_Å": {"columns": "the atom (and its neighbours), its distance from the defect in Å, its initial-state shift in r²SCAN, and the change in that from the perfect film, in eV", "rows": ["Zn 54 (4 O) 2.40 0.22 0.32", "O 85 (GaZn2) 2.64 -0.12 0.24", "Zn 51 (5 O) 2.64 0.38 0.33", "O 145 (In2Zn2) 2.88 0.81 0.31", "Zn 48 (3 O) 2.95 1.18 0.32", "O 109 (GaZn2) 3.03 -0.01 0.10", "In 6 (5 O) 3.43 0.19 0.09", "O 102 (In2Zn2) 3.44 0.05 0.18", "O 76 (In3Zn) 3.44 0.38 0.17", "O 101 (InGaZn2) 3.51 0.60 0.47", "Zn 63 (4 O) 3.55 0.04 0.09", "O 110 (InZn3) 3.55 -0.06 0.06", "Zn 67 (4 O) 3.65 -0.44 0.11", "Zn 68 (4 O) 3.71 0.35 0.01", "O 155 (Ga2Zn) 3.72 0.03 -0.03", "O 116 (Ga2Zn) 3.72 -0.18 0.18", "Ga 20 (4 O) 3.74 -0.07 0.05", "Zn 39 (4 O) 3.77 -0.32 0.08", "O 118 (InGaZn2) 3.90 0.90 0.10", "O 141 (InZn2) 3.97 -0.32 0.06", "O 74 (InGaZn2) 3.98 -0.01 0.03", "Ga 22 (4 O) 3.98 -0.03 0.05"]}, "initial-state_shifts_in_r²SCAN_of_the_cell's_89_O_other_than_a_hydroxyl's": {"mean_change_from_the_perfect_film_of_the_12_within_4_Å_eV": 0.16, "greatest_eV": {"here": 0.91, "at_the_same_sites_in_the_perfect_film": 0.8}, "number_over_+0.8_eV": {"here": 3, "at_the_same_sites_in_the_perfect_film": 0}}, "rough_addition_to_the_shifts_beside_the_defect_if_it_were_alone,_with_no_background_or_free_carriers,_as_a_point_charge_in_the_film's_calculated_static_permittivity_eV": 0.23, "mean_seconds_for_one_hole_on_16_vCPUs,_with_the_last_two_starting_from_r²SCAN's_orbitals": {"the start in PBEsol": 193, "r²SCAN": 334, "LAK": 406, "HSE06": 2572}, "run_times": ["r²SCAN ground state, with core levels and field gradients, in VASP, 2 runs (162 to 163 atoms): 635 to 636 s each on 16 vCPUs (AMD EPYC, Intel Xeon).", "single points with a core hole in r²SCAN, then LAK, then HSE06, in VASP, 2 runs (163 atoms): 3,352 to 3,662 s each on 16 vCPUs (AMD EPYC, Intel Xeon).", "LAK ground state, with core levels and field gradients, in VASP (163 atoms): 477 s on 16 vCPUs (AMD EPYC).", "HSE06 ground state, with core levels and field gradients, in VASP (163 atoms): 2,734 s on 16 vCPUs (Intel Xeon)."]}